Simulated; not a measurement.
{"series": "Pt(acac)* → Pt(CH3C(O)CHC(CH2)O)* + H* (acac is acetylacetonate, C5H7O2), on the clean faces of conductors", "what_changes": "the face", "about": "These values are gathered from the members' own records, and the series may have further members that aren't given here. A pair of members is compared in the methods that have both. The methods disagree on it if two put it in opposite orders, each by more than any stated margin, and it's otherwise too close to tell if one is within that margin. Signs are counted likewise. A percentage is null where the mean size is within the margin. Agreement between methods doesn't show that they're right.", "quantities": [{"quantity": "the reaction's energy, in eV", "methods_and_checks": ["Plane-wave PAW DFT. rev-vdW-DF2 made the structures and vibrations, from starts that learned potentials proposed, and r²SCAN+rVV10, optB88-vdW and RPBE are single points on those structures. optB88-vdW is close kin to rev-vdW-DF2, so their agreement shows little, and RPBE has no dispersion, so it binds large fragments too weakly. A star marks what is adsorbed. Each fragment is alone in its cell on a clean face, where a film that grows is crowded and rough. Energies are electronic, with no zero-point energy unless they say so. Against 9 binding energies of H, O and small molecules on Ru, Rh and Ir, derived from measurements, the mean absolute error was 0.33 eV (29% of the mean size) in rev-vdW-DF2, 0.49 (43%) in r²SCAN+rVV10, 0.33 (29%) in optB88-vdW and 0.29 (25%) in RPBE. In rev-vdW-DF2, all of them were too strong. RPBE's error is mostly that of NH₃ and two alkanes, which it binds too weakly or not at all. In rev-vdW-DF2, 7 differences between them of over 0.2 eV (0.61 on average) were 25% off, and 100% had the right sign. So rev-vdW-DF2 missed our pass mark (0.2 eV and 25%, with differences under 50% off and 85% right in sign). Trends between faces are barely tested. No measured case had a halogen, a precursor or a large ligand, or was on Mo or a compound. In all 26 whole reactions that were checked against tabulated enthalpies (of metal halides, carbonyls and RuO₄), all four methods put the way from the gaseous precursor to the film too far uphill, by a mean 1.6 to 1.9 eV a molecule (47% to 57% of the mean size). Their spread doesn't show this error, and how it's shared among the steps is unknown."], "members": [{"member": "Pt(111)", "rev-vdW-DF2": -0.24, "r²SCAN+rVV10": -0.56, "optB88-vdW": -0.11, "RPBE": 0.76}, {"member": "PtSi(011)", "rev-vdW-DF2": 0.0, "r²SCAN+rVV10": -0.21, "optB88-vdW": -0.02, "RPBE": -0.07}], "agreement": {"margin": 0.05, "all methods but RPBE": {"on_each_member's_sign": {"agree": 1, "disagree": 0, "too_close_to_tell": 1}, "on_each_pair's_order": {"agree": 1, "disagree": 0}}, "all methods": {"on_each_member's_sign": {"agree": 0, "disagree": 1, "too_close_to_tell": 1}, "on_each_pair's_order": {"agree": 0, "disagree": 1}}, "r²SCAN+rVV10 against rev-vdW-DF2": {"on_each_member's_sign": {"agree": 1, "disagree": 0, "too_close_to_tell": 1}, "on_each_pair's_order": {"agree": 1, "disagree": 0}, "mean_difference": -0.265, "mean_absolute_difference_as_percent_of_the_mean_size": 220.8, "mean_absolute_difference_in_changes_between_members_as_percent_of_their_mean_size": 45.8}, "optB88-vdW against rev-vdW-DF2": {"on_each_member's_sign": {"agree": 1, "disagree": 0, "too_close_to_tell": 1}, "on_each_pair's_order": {"agree": 1, "disagree": 0}, "mean_difference": 0.055, "mean_absolute_difference_as_percent_of_the_mean_size": 62.5, "mean_absolute_difference_in_changes_between_members_as_percent_of_their_mean_size": 62.5}, "RPBE against rev-vdW-DF2": {"on_each_member's_sign": {"agree": 0, "disagree": 1, "too_close_to_tell": 1}, "on_each_pair's_order": {"agree": 0, "disagree": 1}, "mean_difference": 0.465, "mean_absolute_difference_as_percent_of_the_mean_size": 445.8, "mean_absolute_difference_in_changes_between_members_as_percent_of_their_mean_size": 445.8}}}, {"quantity": "the barrier, as the rise from the reactants to the highest of them, the top and the products, in eV", "methods_and_checks": ["Plane-wave PAW DFT. rev-vdW-DF2 made the structures and vibrations, from starts that learned potentials proposed, and r²SCAN+rVV10, optB88-vdW and RPBE are single points on those structures. optB88-vdW is close kin to rev-vdW-DF2, so their agreement shows little, and RPBE has no dispersion, so it binds large fragments too weakly. A star marks what is adsorbed. Each fragment is alone in its cell on a clean face, where a film that grows is crowded and rough. Energies are electronic, with no zero-point energy unless they say so. Against 15 barriers of small molecules on Ru, Rh, Ir and NiAl, derived from measurements (three are those of functionals that match molecular beams, one of them RPBE), the mean absolute error was 0.41 eV (46% of the mean size) in rev-vdW-DF2, 0.50 (55%) in r²SCAN+rVV10, 0.35 (39%) in optB88-vdW and 0.16 (18%) in RPBE. On average rev-vdW-DF2 put the 7 from the gas 0.56 eV (77%) too low, the 5 splittings on the surface 0.29 eV (31%) too low and the 3 recombinations 0.28 eV (22%) too high. In rev-vdW-DF2, 29 differences between them of over 0.2 eV (0.87 on average) were 58% off, and 86% had the right sign. So rev-vdW-DF2 missed our pass mark (0.2 eV and 25%, with differences under 50% off and 85% right in sign). RPBE met it. Trends between faces are barely tested. No measured case had a halogen, a precursor or a large ligand, or was on Mo or a silicide. In all 26 whole reactions that were checked against tabulated enthalpies (of metal halides, carbonyls and RuO₄), all four methods put the way from the gaseous precursor to the film too far uphill, by a mean 1.6 to 1.9 eV a molecule (47% to 57% of the mean size). Their spread doesn't show this error, and how it's shared among the steps is unknown."], "members": [{"member": "Pt(111)", "rev-vdW-DF2": 0.79, "r²SCAN+rVV10": 0.58, "optB88-vdW": 0.93, "RPBE": 1.76}, {"member": "PtSi(011)", "rev-vdW-DF2": 1.06, "r²SCAN+rVV10": 1.05, "optB88-vdW": 1.13, "RPBE": 1.12}], "agreement": {"margin": 0.05, "all methods but RPBE": {"on_each_member's_sign": {"agree": 2, "disagree": 0}, "on_each_pair's_order": {"agree": 1, "disagree": 0}}, "all methods": {"on_each_member's_sign": {"agree": 2, "disagree": 0}, "on_each_pair's_order": {"agree": 0, "disagree": 1}}, "r²SCAN+rVV10 against rev-vdW-DF2": {"on_each_member's_sign": {"agree": 2, "disagree": 0}, "on_each_pair's_order": {"agree": 1, "disagree": 0}, "mean_difference": -0.11, "mean_absolute_difference_as_percent_of_the_mean_size": 11.9, "mean_absolute_difference_in_changes_between_members_as_percent_of_their_mean_size": 74.1}, "optB88-vdW against rev-vdW-DF2": {"on_each_member's_sign": {"agree": 2, "disagree": 0}, "on_each_pair's_order": {"agree": 1, "disagree": 0}, "mean_difference": 0.105, "mean_absolute_difference_as_percent_of_the_mean_size": 11.4, "mean_absolute_difference_in_changes_between_members_as_percent_of_their_mean_size": 25.9}, "RPBE against rev-vdW-DF2": {"on_each_member's_sign": {"agree": 2, "disagree": 0}, "on_each_pair's_order": {"agree": 0, "disagree": 1}, "mean_difference": 0.515, "mean_absolute_difference_as_percent_of_the_mean_size": 55.7, "mean_absolute_difference_in_changes_between_members_as_percent_of_their_mean_size": 337.0}}}]}